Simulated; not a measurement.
{"formula": "Ba2HgBi2", "space_group": "Cmc2_1", "property": "optical response and colour of a metal", "method": {"name": "r²SCAN+rVV10", "program": "dft", "known_error": "In our tests on 21 metals, its reflectance near 633 nm missed the measured one by 4 percentage points in the median, but by 19 to 28 in copper, TiN and AuAl₂, and in an earlier test by 38 in VN."}, "notes": ["The spectrum is that of independent particles, without local fields or spin–orbit coupling. The free electrons' damping isn't calculated, but taken as 0.1 eV. The transitions between bands are smeared by 0.1 eV, and their lifetimes, which would smooth peaks and dips, are left out.", "A reflectance is a flat surface's at normal incidence, and the colour is that of its mirror reflection in daylight. They and ε are means over polarisations. The film is free-standing and has that mean ε, and the sunlight is AM1.5G. The sphere is far smaller than the wavelength, and a value for a range is a mean over photon energy."], "caution": "Some of these results are doubtful; see the notes after them.", "values": {"unscreened_plasma_energy_of_free_electrons_eV": null, "polarisation_of_plasmon_and_onset": "none, as they are those of the mean ε", "lowest_plasmon_eV": null, "interband_onset_eV": null, "reflectance_percent": {"450 nm": 45, "550 nm": 47, "633 nm": 46, "650 nm": 45}, "permittivity_at_633_nm": {"ε1": 15, "ε2": 17}, "interband_ε2": {"0.5 eV": 5.3, "0.75 eV": 5.9, "1 eV": 5.9, "1.25 eV": 6.1, "1.5 eV": 9.6, "2 eV": 17, "3 eV": 13, "5 eV": 6.0}, "colour_CIELAB": {"L*": 74, "a*": -2, "b*": 1, "C*": 2}, "sunlight_absorbed_by_an_opaque_piece_percent": 57, "daylight_through_a_10_nm_film_percent": 24, "width_of_hyperbolic_range_eV": 0.0, "absorption_of_a_small_sphere_in_water_um2_per_um3": {"400 to 700 nm": 13, "700 to 1350 nm": 2.4}, "mean_interband_ε2_from_800_to_2500_nm": 6.4}, "structure": {"cell": {"a": 5.027, "b": 18.571, "c": 8.366}, "sites": [["Ba", "4a", 0, 0.0246, 0], ["Ba", "4a", 0, 0.208, 0.3311], ["Hg", "4a", 0, 0.4109, 0.1597], ["Bi", "4a", 0, 0.1691, 0.7435], ["Bi", "4a", 0, 0.4299, 0.7858]], "relaxed_in": "r²SCAN+rVV10", "starting_structure": "a calculated one from the Open Quantum Materials Database"}, "ground_state": {"method": "r²SCAN+rVV10", "program": "dft", "energy_above_hull_meV_per_atom": 23, "magnetic_order": "none"}, "notes_on_the_results": {"notes": ["In this method it is a semimetal, whose few free carriers depend on how the Fermi level is smeared. Their plasma energy comes out about 0.2 eV, which is too rough to count as a value, and the plasmon gets none either.", "Up to 8 eV, the mean ε₂ of the transitions between bands has a local peak of 18 at 2.2 eV. It is already over 1 at 0.3 eV, the lowest energy that is looked at, so no onset is given.", "At 633 nm, depending on the polarisation, it reflects 49% along a, 42% along b and 47% along c, a contrast of 7 points.", "The absorption of a small sphere of it in water has no strong, clear peak between 0.5 and 5 eV, but rises to 86 μm² per μm³ by 5 eV. The sphere's plasmon needs ε₁ near −3.5 and a small ε₂.", "From 2.97 eV to 3.66 eV, ε₁ is negative for one polarisation and positive for another. But to count as hyperbolic it has to be larger in size than ε₂ in both, and no such range is 0.05 eV wide. Within that stretch it comes nearest at 3.53 eV, where ε is −1.2 + 12i along a, 1.1 + 11i along b and −1.2 + 11i along c.", "The remaining notes are on the crystal's structure and ground state.", "The crystal lies 23 meV per atom above another structure of this formula, one from Alexandria in space group Pbcm.", "The ground state's bands, in r²SCAN+rVV10, touch or overlap only slightly, and that functional can close a real gap."]}, "run_times": {"this_property": ["r²SCAN+rVV10 single point with independent-particle optics (10 atoms, 162 k-points, 194 bands, k·p interpolation between the k-points): 6.3 min on 4 vCPUs (Intel Xeon)."]}}